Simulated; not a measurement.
{"formula": "CaSb4Te7", "space_group": "P-3m1", "property": "Seebeck coefficient against doping and temperature", "of": {"carriers": "holes"}, "method": {"name": "Boltzmann equation at a constant relaxation time, on HSE06's bands with spin–orbit coupling, as our own script fitted them to its levels and r²SCAN's", "program": "The DFT code and BoltzTraP2 26.3.1", "known_error": "In our tests on five undoped semimetals at 300 K, it had the wrong sign in two, and missed the measured coefficients by 8 to 79 μV/K, while it gave another, Fe₂VAl, a false gap of about 1 eV. In later tests with the DFT code on ScAs and WSi₂, whose bands overlap by over 1 eV, it had the right signs, and missed their small coefficients by up to 7 μV/K. In our tests on 16 doped crystals with gaps under 1 eV in r²SCAN, it missed 66 measured coefficients by 20 μV/K in the median, and nine in ten by under 70. Our checks add no k-points between the lines that a note describes, so a value can occasionally be off by several times what they show, above all where many bands cross near an edge, as in a supercell."}, "notes": ["Each mass is that of one parabolic band with as many holes and the same conductivity or Seebeck coefficient. Those are of the holes alone, and count the undoped crystal's own among them.", "The values without an axis are for grains of all orientations side by side.", "While one sign of carrier conducts, the coefficient depends on how the relaxation time changes with energy, and not on its length. The second set of values has scattering in proportion to the density of states, which in doped crystals missed measurements by more, nearly always falling short, and sometimes had the wrong sign.", "Doping only moves the Fermi level in the static crystal's bands, which is crude at 10²¹ per cm³. Phonon drag and polarons are left out, and whether the crystal can be so doped or so heated isn't calculated.", "The remaining notes are on the crystal's structure and ground state.", "Without spin–orbit coupling, a narrow gap in r²SCAN+rVV10 of a compound of Sb, Te, Hg or Tl can be too wide as well as too narrow.", "With spin–orbit coupling a gap in r²SCAN+rVV10 is usually too narrow, so it needn't be nearer the real one than the gap without."], "caution": "Some of these results are doubtful; see the notes after them.", "structure": {"cell": {"a": 4.317, "c": 24.433}, "sites": [["Ca", "1a", 0, 0, 0], ["Sb", "2d", "1/3", "2/3", 0.1604], ["Sb", "2d", "1/3", "2/3", 0.4197], ["Te", "1b", 0, 0, 0.5], ["Te", "2c", 0, 0, 0.2282], ["Te", "2d", "1/3", "2/3", 0.6491], ["Te", "2d", "1/3", "2/3", 0.9218]], "relaxed_in": "r²SCAN+rVV10", "starting_structure": "a calculated one, made by putting other elements into a structure from the Materials Project or the Crystallography Open Database and relaxing it with the learned potential PET-OMat"}, "values": {"net_doping_per_cm3": [1e+18, 1e+19, 1e+20, 1e+21], "seebeck_coefficient_microvolt_per_K": {"300 K": [246, 128, 76, 8], "600 K": [78, 238, 135, 33], "900 K": [13, 147, 179, 67]}, "seebeck_coefficient_with_scattering_by_density_of_states_microvolt_per_K": {"300 K": [155, 16, -10, -22], "600 K": [2, 85, -7, -22], "900 K": [-69, -12, 19, -21]}, "seebeck_coefficient_by_axis_microvolt_per_K": {"a": {"300 K": [247, 128, 74, 6], "600 K": [61, 235, 135, 33], "900 K": [0, 135, 180, 67]}, "c": {"300 K": [238, 132, 95, null], "600 K": [380, 272, null, null], "900 K": [null, null, null, null]}}, "conductivity_over_relaxation_time_1e18_per_ohm_m_s": {"300 K": [0.2, 1.4, 7.2, 24], "600 K": [0.34, 0.95, 6.0, 23], "900 K": [0.98, 1.1, 4.8, 22]}, "conductivity_over_relaxation_time_by_axis_1e18_per_ohm_m_s": {"a": {"300 K": [0.27, 1.9, 9.6, 34], "600 K": [0.48, 1.3, 8.1, 33], "900 K": [1.4, 1.5, 6.6, 31]}, "c": {"300 K": [0.051, 0.31, 2.4, null], "600 K": [0.052, 0.25, null, null], "900 K": [null, null, null, null]}}, "undoped_seebeck_coefficient_microvolt_per_K": {"300 K": -17, "600 K": -21, "900 K": -3}, "undoped_seebeck_coefficient_with_scattering_by_density_of_states_microvolt_per_K": {"300 K": 85, "600 K": -57, "900 K": -74}, "undoped_seebeck_coefficient_by_axis_microvolt_per_K": {"a": {"300 K": -38, "600 K": -37, "900 K": -17}, "c": {"300 K": 427, "600 K": 398, "900 K": null}}, "undoped_conductivity_over_relaxation_time_1e18_per_ohm_m_s": {"300 K": 0.025, "600 K": 0.34, "900 K": 0.99}, "undoped_conductivity_over_relaxation_time_by_axis_1e18_per_ohm_m_s": {"a": {"300 K": 0.035, "600 K": 0.48, "900 K": 1.4}, "c": {"300 K": 0.0033, "600 K": 0.037, "900 K": null}}, "undoped_carriers_of_each_sign_per_cm3": {"300 K": 5.8e+16, "600 K": 1.3e+18, "900 K": 6.1e+18}, "fermi_level_below_the_valence_band_top_eV": {"300 K": [0.0, 0.09, 0.21, 0.45], "600 K": [-0.07, 0.02, 0.17, 0.43], "900 K": [-0.11, -0.06, 0.12, 0.41]}, "conductivity_mass_in_electron_masses": {"300 K": [0.14, 0.2, 0.39, 1.2], "600 K": [0.28, 0.31, 0.47, 1.2], "900 K": [0.45, 0.47, 0.59, 1.3]}, "seebeck_mass_in_electron_masses": {"300 K": [0.15, 0.23, 0.57, null], "600 K": [0.32, 0.37, 0.57, 0.55], "900 K": [0.49, 0.5, 0.6, 0.76]}, "highest_power_factor_over_relaxation_time_1e10_W_per_m_K2_s": {"300 K": 4.5, "600 K": 11, "900 K": 16}, "doping_at_that_power_factor_per_cm3": {"300 K": 7e+19, "600 K": 1e+20, "900 K": 2e+20}, "seebeck_coefficient_at_that_power_factor_microvolt_per_K": {"300 K": 91, "600 K": 131, "900 K": 149}, "with_a_coefficient_of_at_least_100_microvolt_per_K": {"highest_power_factor_over_relaxation_time_1e10_W_per_m_K2_s": {"300 K": 4.3}, "doping_at_that_power_factor_per_cm3": {"300 K": 5e+19}, "seebeck_coefficient_at_that_power_factor_microvolt_per_K": {"300 K": 101}}, "gap_of_these_bands_eV": 0.17}, "ground_state": {"method": "r²SCAN+rVV10", "program": "dft", "energy_above_hull_meV_per_atom": 21, "magnetic_order": "none"}, "notes_on_the_results": {"notes": ["The bands are r²SCAN's, corrected by a fit to HSE06's own levels at 34 k-points. Near the edges the fit misses a point that is left out of it by about 2 meV, on average.", "The bands have a gap of 0.17 eV, against a gap of 0.03 eV in r²SCAN with spin–orbit coupling. HSE06 was made self-consistent on a thin k-mesh, which can widen a narrow gap by about 0.05 eV.", "The sums count the calculated bands' states within 1.2 eV of the band edges, with BoltzTraP2's limit on the Fermi function's argument (fd._FD_XMAX) set to 60. For the second set, our script finds the mean squared velocity at each energy in bins of 0.005 meV, on up to eight randomly shifted k-meshes.", "BoltzTraP2 interpolated the bands from 339 k-points that symmetry leaves distinct, and misses further points near the edges by about 3 meV. The crystal's lattice planes lie up to 24.4 Å apart, so each k-point near a band edge was put on a line of 16 across the zone, at right angles to those planes. As a check, the sums were repeated with lines of half as many, and with a Fourier series that is smoother from one line to the next, and on a coarser mesh of the interpolated bands, each time with other random shifts. That changes the given tables of Seebeck coefficients and conductivities by 5% or less, with a coefficient's size taken as at least 86 μV/K and at most 500. Any that it changes by over 5%, or doesn't give, is null, as is an axis's coefficient wherever its conductivity is. So is any mass or power factor that rests on one, or itself changes by over 10%, or whose best doping isn't settled.", "The undoped crystal's own electrons and holes change the coefficient by 10 μV/K or more up to 10¹⁹ per cm³ at 600 K and up to 10¹⁹ at 900 K, and the second set's often at heavier doping and lower temperature too. Those values hang on the gap, and on giving electrons and holes the same relaxation time.", "The undoped values hang on the gap, and the coefficient above all on the assumption that electrons and holes have the same relaxation time. At 300 K the two sets disagree even in its sign, so the bands alone don't settle it. At 300 K they hold only for a perfect crystal, since a real one's defects can outnumber so few carriers.", "The highest power factor is sought among the dopings of 10¹⁷ to 10²¹ per cm³ that give the coefficient the carriers' own sign, and leave the Fermi level within 0.5 eV of the gap. At 300 K its coefficient is under 100 μV/K in size, so the carriers' own conduction of heat would leave a poor thermoelectric."]}, "run_times": {"this_property": ["r²SCAN single point, 2 runs (12 atoms): 9 s (27 k-points) and 19 s (144 k-points) on 4 vCPUs (AMD EPYC).", "r²SCAN single point with band energies (12 atoms, 98 k-points, bands at 71 k-points): 15 s on 16 vCPUs (AMD EPYC).", "r²SCAN single point with band energies (12 atoms, 98 k-points, bands at 4 k-points): 14 s on 4 vCPUs (AMD EPYC).", "r²SCAN+SOC single point with band energies, 7 runs (12 atoms, 98 k-points): from 12 s (bands at 4 k-points) to 42 s (bands at 27 k-points) on 16 vCPUs, summing to 2.3 min.", "Gaussian-process model of a hybrid's correction to the bands, 3 runs: 1 s each on 4 vCPUs (Intel Xeon), summing to 3 s.", "HSE06+SOC single point with band energies, 5 runs (12 atoms, 16 k-points, bands at 6 k-points, light settings): 1.7 to 3.8 min each on 32 vCPUs (AMD EPYC), summing to 12 min.", "r²SCAN+SOC single point with band energies, 4 runs (12 atoms, 98 k-points): from 41 s (bands at 73 k-points) to 2.4 min (bands at 74 k-points) on 16 vCPUs, summing to 5.5 min.", "BoltzTraP2, band interpolation and Boltzmann transport, 4 runs (12 atoms, 11 bands): from 23 s (175 irreducible k-points) to 41 s (339 irreducible k-points) on 4 vCPUs (AMD EPYC), summing to 2.1 min.", "Together these used 8.9 vCPU-hours."]}}